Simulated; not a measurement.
{"title": "The residual resistivity of TiSi2 (C54) with N between the sites, 2.9 for each 100 of all its sites", "composition, at.%": {"Ti": 32.4, "Si": 64.8, "N": 2.8}, "the perfect crystal": "TiSi2 (C54), Fddd (70)", "series": ["The residual resistivity of TiSi2 (C54) with N between the sites", "The residual resistivity of TiSi2 (C54) with defects, about 3 for each 100 of all the crystal's sites", "The residual resistivity of conductors with N between the sites, about 3 for each 100 of all the crystal's sites"], "method": "The Kubo–Greenwood formula, summed by our own script on the levels and velocities of plane-wave PAW DFT in VASP 6.6.1, in r²SCAN, PBEsol and LDA, all on structures that PBEsol relaxed at 520 eV on 2×2×2 k-points. Each method has one self-consistent run on each cell, on 8 other inequivalent k-points, at 400 eV, with a Gaussian smearing of 0.1 eV and the PBE PAW datasets N, Si and Ti_pv. The runs have no spin, and no moments were tried. A periodic cell conducts perfectly by itself, so each one's conductivity, as a mean over directions, was summed with an added scattering rate η of 0.1 to 0.5 eV (a Lorentzian's half width), and fitted to 1/(ρ + aη) + cη. The result is the cells' mean ρ, and the extrapolation is our own. The atoms are at rest, so it leaves out phonons, as well as grain boundaries, surfaces, spin–orbit coupling and localisation beyond the cell.", "structures found by": "Three supercells of different shapes each had 70 Ti and 140 Si sites. In each, 6 N atoms were put at random, but at least 2.45 Å apart, on images of one place. That place is the lowest that the learned potential PET-MAD found for a lone one, by relaxing it from 8 holes and points between neighbours. Each cell was shaken and relaxed on PET-MAD, and PBEsol then relaxed its atoms and its cell. The disorder is frozen in, and wasn't annealed. We didn't calculate whether the crystal would hold so much, or would hold it in this form, so a real film may instead have other defects, clusters or a second phase.", "our tests": "We compared about 680 of our results with about 3 defects for each 100 sites, in PBEsol, with the dilute limit by another method and program, which they needn't match exactly. In hosts with ample carriers, about 530 defects with no spin gave a median of 0.99 times that limit, with four fifths between 0.78 and 1.22 times, and all between 0.3 and 2.5. Another 70 weak scatterers, whose limit is under 5 µΩ·cm, gave 0.8 to 2.3 times, and 34 that were run with spin 0.2 to 1.9. In semimetals and other hosts with few carriers, 46 gave 0.1 to 3.3 times. That leaves out the cases that we call unresolved and ten whose guests lay in another place, and no larger amount was compared. The functionals share these errors, so their spread is no bound on them.", "lab check": "This method narrowly passed its lab check on crystals. r²SCAN (or PBEsol, for three with moments) was off by a factor of 1.32 on average, where our limit for passing is 1.35, against the measured residual resistivities of 21 crystals with 2 to 26% of vacancies or solutes. It gave 0.6 to 1.3 times the measured value, but 3.5 times for one nitride whose perfect crystal is unstable. It put in the right order all ten pairs that differ only in amount, and whose measured values differ by over 20%. None had interstitials or exchanged atoms, and none was of NiAl, TiN, Ru, Mo, Rh or Ir.", "results": {"r²SCAN": {"the residual resistivity, in µΩ·cm": 44.0, "the same from each cell alone, µΩ·cm": [45.7, 48.3, 38.1], "the same from η of 0.2 to 0.6 eV, µΩ·cm": 49.2, "the same for the perfect crystal, which should give zero, µΩ·cm": 1.1, "states at the Fermi level, per eV and atom": 0.32, "the perfect crystal's states there": 0.36}, "PBEsol": {"the residual resistivity, in µΩ·cm": 44.7, "the same from each cell alone, µΩ·cm": [46.1, 49.4, 38.8], "the same from η of 0.2 to 0.6 eV, µΩ·cm": 50.4, "the same for the perfect crystal, which should give zero, µΩ·cm": 1.4, "states at the Fermi level, per eV and atom": 0.34, "the perfect crystal's states there": 0.39}, "LDA": {"the residual resistivity, in µΩ·cm": 44.9, "the same from each cell alone, µΩ·cm": [46.1, 49.5, 39.0], "the same from η of 0.2 to 0.6 eV, µΩ·cm": 50.6, "the same for the perfect crystal, which should give zero, µΩ·cm": 1.4, "states at the Fermi level, per eV and atom": 0.35, "the perfect crystal's states there": 0.4}}, "the methods' range, as % of their mean": 2, "the resistivity over the number of defects for each 100 of all the sites, µΩ·cm": {"r²SCAN": 15, "PBEsol": 16, "LDA": 16}, "each element's rough share of the states at the Fermi level within the atoms' spheres, in r²SCAN, %": {"Ti": 81, "Si": 18, "N": 1}, "the relaxed cells, in PBEsol": {"density, g/cm³": 4.15, "the perfect crystal's density, g/cm³": 4.18, "swelling over the perfect crystal with as many sites, % by volume (unsure by 0.5 points or more)": 1.9, "a guest's mean number of host atoms within 1.25 times its distance from the second nearest": {"Si": 2.0, "Ti": 1.0}, "the largest principal strain of any cell against the perfect crystal, at equal volumes, % (unsure by up to 2 points)": 1.0, "rms move of the atoms from their sites, Å": 0.11, "shortest and typical distance from an atom of the first element to the nearest of the second, Å": {"N–N": [2.69, 4.68], "N–Ti": [1.88, 1.91], "N–Si": [1.72, 1.74], "Ti–Ti": [3.04, 3.16], "Ti–Si": [2.44, 2.53], "Si–Si": [2.35, 2.52]}}, "the first cell": {"vectors, Å": [[-4.786, -12.282, 4.316], [4.78, 4.098, 12.952], [-11.912, 8.166, 4.312]], "atoms, Å": [["N", -9.57, -4.1, 10.44], ["N", -6.0, 2.09, 17.66], ["N", -3.43, 2.09, 16.86], ["N", -1.18, 2.04, 12.51], ["N", -6.0, -6.09, 3.91], ["N", -3.64, -2.09, 3.93], ["Si", -15.5, -3.37, 10.78], ["Si", -3.61, -8.88, 6.46], ["Si", -14.31, -2.79, 12.95], ["Si", -2.37, -5.42, 8.67], ["Si", -3.55, -3.39, 6.63], ["Si", -3.58, -0.73, 6.58], ["Si", -2.36, -2.73, 8.68], ["Si", -2.4, 2.78, 8.54], ["Si", -1.17, 0.72, 6.46], ["Si", -1.17, 3.38, 6.44], ["Si", 0.05, 1.31, 8.54], ["Si", -4.76, -5.44, 12.97], ["Si", -3.56, -7.48, 10.8], ["Si", -3.57, -4.83, 10.83], ["Si", -2.38, -6.85, 12.95], ["Si", -2.39, -1.37, 12.85], ["Si", -1.18, -3.41, 10.78], ["Si", -1.18, -0.76, 10.73], ["Si", 0.03, -2.75, 12.87], ["Si", 0.18, 3.0, 13.0], ["Si", 1.22, 0.73, 10.72], ["Si", 1.25, 3.4, 10.73], ["Si", 2.42, 1.33, 12.86], ["Si", -2.37, -5.44, 17.23], ["Si", -1.17, -7.46, 15.09], ["Si", -1.19, -4.84, 15.08], ["Si", -4.78, -10.93, 4.31], ["Si", -4.58, -5.3, 4.51], ["Si", 1.19, -3.34, 15.09], ["Si", 1.21, -0.72, 15.04], ["Si", -2.41, -6.82, 4.32], ["Si", -2.24, -1.15, 4.48], ["Si", -1.16, -3.36, 2.12], ["Si", -1.15, -0.7, 2.13], ["Si", -11.92, 5.44, 8.62], ["Si", -4.77, -9.53, 8.61], ["Si", -5.94, 0.73, 6.5], ["Si", -5.95, 3.39, 6.46], ["Si", -4.76, 1.35, 8.61], ["Si", -9.57, -5.45, 13.08], ["Si", -3.57, 4.78, 6.46], ["Si", -8.21, -5.03, 11.04], ["Si", -2.38, 5.41, 8.66], ["Si", -7.18, -1.36, 12.97], ["Si", -5.99, -3.43, 10.86], ["Si", -6.01, -0.77, 10.8], ["Si", -4.79, -2.77, 12.96], ["Si", -4.79, 2.73, 12.81], ["Si", -3.62, 0.67, 10.72], ["Si", -3.57, 3.36, 10.71], ["Si", -2.54, 1.08, 12.99], ["Si", -2.37, 6.82, 12.97], ["Si", -1.16, 4.82, 10.76], ["Si", -5.96, -4.84, 15.14], ["Si", 0.01, 5.46, 12.92], ["Si", -4.76, -1.42, 17.27], ["Si", -3.6, -3.41, 15.1], ["Si", -3.62, -0.79, 15.04], ["Si", -2.52, -2.99, 17.48], ["Si", -6.93, -1.11, 4.63], ["Si", -1.21, 0.76, 15.1], ["Si", -1.13, 3.37, 15.13], ["Si", -4.98, -2.92, 4.62], ["Si", -4.77, 2.73, 4.31], ["Si", -3.54, 0.76, 2.13], ["Si", -8.37, -8.92, 6.5], ["Si", -2.36, 1.35, 4.29], ["Si", -7.15, -5.47, 8.7], ["Si", -5.96, -7.48, 6.58], ["Si", -5.96, -4.84, 6.62], ["Si", -4.77, -6.85, 8.7], ["Si", -4.74, -1.32, 8.72], ["Si", -8.34, 4.8, 6.46], ["Si", -13.13, -4.79, 10.81], ["Si", -7.15, 5.42, 8.61], ["Si", -11.94, -1.34, 13.0], ["Si", -10.92, -3.17, 11.03], ["Si", -10.77, -0.69, 10.82], ["Si", -9.55, -2.78, 13.09], ["Si", -9.55, 2.75, 12.9], ["Si", -8.39, 0.68, 10.79], ["Si", -8.36, 3.36, 10.74], ["Si", -7.17, 1.32, 12.88], ["Si", -7.15, 6.82, 12.95], ["Si", -5.96, 4.78, 10.75], ["Si", -5.95, 7.49, 10.86], ["Si", -4.77, 5.4, 12.93], ["Si", -9.52, -1.34, 17.28], ["Si", -8.35, -3.41, 15.18], ["Si", -8.35, -0.73, 15.12], ["Si", -7.15, -2.77, 17.28], ["Si", -7.34, 2.97, 17.02], ["Si", -5.98, 0.69, 15.01], ["Si", -5.97, 3.34, 14.96], ["Si", -4.72, 0.99, 17.26], ["Si", -9.53, 2.7, 4.31], ["Si", -3.56, 4.8, 15.07], ["Si", -3.56, 7.44, 15.12], ["Si", -7.15, 1.31, 4.28], ["Si", -11.96, -5.45, 8.62], ["Si", -10.75, -7.51, 6.48], ["Si", -10.77, -4.89, 6.45], ["Si", -9.57, -6.92, 8.65], ["Si", -9.54, -1.29, 8.73], ["Si", -8.29, -3.39, 6.53], ["Si", -8.35, -0.74, 6.63], ["Si", -7.17, -2.77, 8.73], ["Si", -7.16, 2.77, 8.61], ["Si", -13.13, 0.72, 10.79], ["Si", -1.2, -4.8, 6.46], ["Si", -11.92, 1.33, 12.94], ["Si", 0.03, -1.34, 8.62], ["Si", -10.72, 4.79, 10.76], ["Si", -10.71, 7.46, 10.77], ["Si", -9.53, 5.41, 12.91], ["Si", 2.41, 2.74, 8.6], ["Si", -8.34, 8.91, 10.81], ["Si", -13.12, -0.71, 15.11], ["Si", -7.13, 9.49, 12.96], ["Si", 0.01, -5.43, 12.94], ["Si", -10.73, 0.71, 15.1], ["Si", -10.72, 3.36, 15.08], ["Si", -9.53, 1.34, 17.25], ["Si", -9.51, 6.85, 17.23], ["Si", -8.35, 4.81, 15.05], ["Si", -8.31, 7.47, 15.08], ["Si", -7.14, 5.42, 17.27], ["Si", -7.11, 10.93, 17.24], ["Si", -5.94, 8.88, 15.11], ["Si", -10.72, -0.73, 19.42], ["Si", -9.53, 5.4, 4.31], ["Si", -14.34, -1.33, 8.63], ["Si", -8.36, 0.71, 19.44], ["Si", -13.16, -0.72, 6.49], ["Si", -12.0, -2.79, 8.69], ["Si", -11.93, 2.77, 8.61], ["Si", -10.74, 0.73, 6.47], ["Si", -10.72, 3.37, 6.46], ["Si", -9.54, 1.34, 8.62], ["Si", -9.53, 6.83, 8.63], ["Ti", -1.19, -6.14, 10.8], ["Ti", -2.4, -8.18, 8.63], ["Ti", -1.18, 2.04, 10.61], ["Ti", -2.35, 0.02, 8.62], ["Ti", -3.57, -6.15, 15.1], ["Ti", 0.01, 4.09, 8.61], ["Ti", -1.2, -2.06, 14.96], ["Ti", -2.38, -4.09, 12.94], ["Ti", -3.49, -2.03, 2.04], ["Ti", -0.04, 0.11, 12.89], ["Ti", -5.97, -10.23, 6.46], ["Ti", 2.43, 4.1, 12.91], ["Ti", -3.57, -6.15, 6.57], ["Ti", -4.84, -8.09, 4.31], ["Ti", -1.18, -2.06, 6.53], ["Ti", -2.45, -3.97, 4.3], ["Ti", 1.2, 2.06, 6.45], ["Ti", 0.02, 0.02, 4.29], ["Ti", -3.55, 6.11, 10.83], ["Ti", -4.77, 4.09, 8.61], ["Ti", -5.98, -2.07, 15.11], ["Ti", -7.15, -4.1, 13.05], ["Ti", -3.65, 2.04, 14.96], ["Ti", -4.79, -0.04, 12.88], ["Ti", -1.16, 6.14, 15.1], ["Ti", -2.32, 3.96, 12.91], ["Ti", -8.37, -6.15, 6.56], ["Ti", -4.78, -4.13, 17.27], ["Ti", -5.96, -2.05, 6.68], ["Ti", -7.12, -4.17, 4.33], ["Ti", -3.58, 2.03, 6.45], ["Ti", -4.69, -0.08, 4.32], ["Ti", -5.96, -6.17, 10.83], ["Ti", -7.18, -8.21, 8.65], ["Ti", -3.6, -2.09, 10.8], ["Ti", -4.78, -4.09, 8.73], ["Ti", -10.74, -2.04, 15.16], ["Ti", -11.96, -4.13, 13.03], ["Ti", -8.37, 2.02, 15.01], ["Ti", -9.54, -0.01, 12.96], ["Ti", -5.94, 6.11, 15.09], ["Ti", -7.16, 4.08, 12.88], ["Ti", -8.34, -2.07, 19.43], ["Ti", -4.74, 8.16, 12.98], ["Ti", -10.72, -2.07, 6.63], ["Ti", -7.13, 0.06, 17.26], ["Ti", -8.33, 2.03, 6.47], ["Ti", -4.75, 3.91, 17.26], ["Ti", -10.69, -6.04, 10.81], ["Ti", -7.16, 4.04, 4.31], ["Ti", -8.43, -2.18, 10.86], ["Ti", -9.57, -4.13, 8.55], ["Ti", -5.98, 2.01, 10.73], ["Ti", -7.14, 0.01, 8.67], ["Ti", 1.22, -2.04, 10.76], ["Ti", -11.91, 4.08, 12.92], ["Ti", -8.3, 10.23, 15.07], ["Ti", -9.51, 8.16, 12.93], ["Ti", -10.73, 2.04, 19.42], ["Ti", -11.9, -0.02, 17.26], ["Ti", -13.12, 2.05, 6.46], ["Ti", -9.53, 4.1, 17.26], ["Ti", -10.71, 6.13, 6.46], ["Ti", -7.13, 8.16, 17.25], ["Ti", -13.15, -2.02, 10.81], ["Ti", -14.32, -4.11, 8.63], ["Ti", -10.75, 2.04, 10.77], ["Ti", -11.94, 0.0, 8.63], ["Ti", -8.33, 6.13, 10.78], ["Ti", -9.54, 4.09, 8.6]]}, "run_times": ["relaxations with the learned potential PET-MAD, and not DFT, 5 runs (55 to 216 atoms): 32 to 56 s each on 4 vCPUs (AMD EPYC, Intel Xeon).", "PBEsol relaxation, in VASP, 4 runs (210 to 216 atoms): 850 to 5,678 s each on 32 vCPUs (AMD EPYC).", "r²SCAN single point with optical matrix elements, in VASP, 6 runs (210 to 216 atoms): 1,376 to 4,076 s each on 32 vCPUs (AMD EPYC, Intel Xeon).", "PBEsol single point with optical matrix elements, in VASP, 6 runs (210 to 216 atoms): 994 to 2,925 s each on 32 vCPUs (AMD EPYC, Intel Xeon).", "LDA single point with optical matrix elements, in VASP, 6 runs (210 to 216 atoms): 929 to 3,406 s each on 32 vCPUs (AMD EPYC, Intel Xeon)."]}